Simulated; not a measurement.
{"step": "AlCpI* → AlI* + (Cp)*", "abbreviations": {"Cp": "cyclopentadienyl, C5H5"}, "face": "θ-CuAl₂(001)", "about": "Part of a network of reactions for the thermal atomic layer deposition of CuAl2 on itself. The slab was cut from the crystal at rev-vdW-DF2's lattice (a = 6.044, c = 4.870 Å), and is 7.1 Å thick, with its lowest 55% of atoms held and Al outermost. In rev-vdW-DF2 it had the lowest surface energy of 29 endings of 9 low-index faces that aren't polar, each in its smallest cell, at chemical potentials midway between those of the film's equilibria with its two neighbouring solids. In rev-vdW-DF2's tests of this slab with Cl, CO and an adatom, a finer k-mesh than the energies' moved an energy of adsorption by up to 0.07 eV (5.8%), a wider cell (where the site was the same) by 0.02 eV (1.8%), and more held layers by 0.10 eV (8.0%), where the percentages are of those energies' mean size. The film is taken to be this form of the crystal, though it may grow in another, or be amorphous.", "method": "Plane-wave PAW DFT in our DFT code. rev-vdW-DF2 made the structures and vibrations, from starts that learned potentials proposed, and r²SCAN+rVV10, optB88-vdW and RPBE are single points on those structures. optB88-vdW is close kin to rev-vdW-DF2, so their agreement shows little, and RPBE has no dispersion, so it binds large fragments too weakly. A star marks what is adsorbed. Each fragment is alone in its cell on a clean face, where a film that grows is crowded and rough. Energies are electronic, with no zero-point energy unless they say so. The slab is Al64Cu24, with its lowest 48 atoms held, in a cell of 1.46 nm² by 25 Å, with a dipole correction. Its k-mesh is 3×3 for structures and 3×3 for energies, which are extrapolated from a Gaussian smearing of 0.2 eV. Each energy had a search for lower electronic states. rev-vdW-DF2's also tested for a magnet, and the other methods have spin only where it found one. Wavenumbers are with the slab held still, so by the reduced mass the stretch of a bond to one of its atoms is too low, by up to about half where that atom is much the lighter. Reactants and products are each at their lowest found, and apart, from runs that aren't among those timed here. Atoms count as bonded within 1.22 times the sum of their covalent radii plus 0.1 Å, and hollows of different stacking aren't told apart.", "search": "The learned potential PET-MAD began 32 scans, and refined the lowest, which it also tried at 24 other places. Another learned potential climbed from 32 copies of the lowest tops. DFT tried 2 of the lowest paths, and a lower one may exist. Moves between sites and conformers are taken to be faster than the step. One calculator jumped between all these structures, which is the likely cause of any warning on its trajectory's energy.", "known_errors": ["Against 15 barriers of small molecules on Ru, Rh, Ir and NiAl, derived from measurements (three are those of functionals that match molecular beams, one of them RPBE), the mean absolute error was 0.41 eV (46% of the mean size) in rev-vdW-DF2, 0.50 (55%) in r²SCAN+rVV10, 0.35 (39%) in optB88-vdW and 0.16 (18%) in RPBE. On average rev-vdW-DF2 put the 7 from the gas 0.56 eV (77%) too low, the 5 splittings on the surface 0.29 eV (31%) too low and the 3 recombinations 0.28 eV (22%) too high. In rev-vdW-DF2, 29 differences between them of over 0.2 eV (0.87 on average) were 58% off, and 86% had the right sign. So rev-vdW-DF2 missed our pass mark (0.2 eV and 25%, with differences under 50% off and 85% right in sign). RPBE met it. Trends between faces are barely tested. No measured case had a halogen, a precursor or a large ligand, or was on Mo or a silicide.", "In all 26 whole reactions that were checked against tabulated enthalpies (of metal halides, carbonyls and RuO₄), all four methods put the way from the gaseous precursor to the film too far uphill, by a mean 1.6 to 1.9 eV a molecule (47% to 57% of the mean size). Their spread doesn't show this error, and how it's shared among the steps is unknown.", "A random 162 steps were searched again on PET-MAD alone, about three times as hard and from another seed. In rev-vdW-DF2 its top was over 0.1 eV lower (about 14% of a typical barrier) in 24, and that much higher in 11. Only 10 of the lower ones were converged saddles that lead to the products, and those were at most 0.5 eV lower.", "As a test of the program alone, VASP made r²SCAN+rVV10 single points on the same structures for 1099 steps of smaller fragments without spin. Its barriers differed from our DFT code's by a mean 0.004 eV (0.6% of their mean size), and by at most 0.03."], "outcome": "The top is a saddle that was converged on DFT's forces, with a negative curvature along its mode. DFT relaxations from its two sides gave the structures before and after it. Those could stop at 0.05 eV/Å, so either may be a shelf and no true minimum.", "top_above_the_reactants_eV": {"rev-vdW-DF2": 0.23, "r²SCAN+rVV10": 0.19, "optB88-vdW": 0.15, "RPBE": 0.43, "range": "0.28 eV, 112% of their mean size (0.08 eV without RPBE)"}, "reaction_energy_eV": {"rev-vdW-DF2": -0.03, "r²SCAN+rVV10": 0.05, "optB88-vdW": 0.0, "RPBE": 0.14, "range": "0.17 eV, of values near zero (0.08 eV without RPBE)", "signs": "too near zero to tell"}, "rates": {"about": "By transition-state theory, at kT/h over the highest in free energy of the top and the two sides, with no tunnelling, diffusion or count of equivalent paths. Where two fragments meet, a constant is per site, and is to be multiplied by both coverages. The adsorbate's atoms vibrate harmonically on a rigid slab, with imaginary modes and those under 50 cm⁻¹ raised to that, which understates the entropy of what is loosely bound.", "°C": [200, 300, 400], "forward": {"rev-vdW-DF2_zero_point_change_to_the_top_eV": -0.06, "rev-vdW-DF2_prefactor_over_the_top_at_300_°C_per_s": "5.6e+10", "log10_rate_constant_per_s": {"rev-vdW-DF2": [9.0, 9.3, 9.5], "r²SCAN+rVV10": [9.4, 9.6, 9.7], "optB88-vdW": [9.8, 9.9, 10.0], "RPBE": [6.9, 7.5, 8.0], "range": [2.9, 2.4, 2.0], "range_without_RPBE": [0.8, 0.6, 0.5]}}, "backward": {"rev-vdW-DF2_zero_point_change_to_the_top_eV": -0.02, "rev-vdW-DF2_prefactor_over_the_top_at_300_°C_per_s": "6.9e+10", "log10_rate_constant_per_s": {"rev-vdW-DF2": [8.4, 8.7, 9.0], "r²SCAN+rVV10": [9.6, 9.8, 9.9], "optB88-vdW": [9.5, 9.7, 9.8], "RPBE": [8.0, 8.5, 8.8], "range": [1.6, 1.3, 1.1], "range_without_RPBE": [1.2, 1.1, 0.9]}}}, "in_rev-vdW-DF2": {"apart": {"AlCpI*": "Al to 2 Al; I to 1 Al", "AlI*": "Al to 4 Al and 1 Cu; I to 1 Al", "(Cp)*": "C to 1 Al"}, "along_the_path": {"before": {"eV_against_the_top_on_the_structures_mesh": -0.01, "parting_Al1–C8_Å": 2.52, "bonded": "Al to 2 Al; C to 1 Al (×3)"}, "top": {"eV_against_the_top_on_the_structures_mesh": 0.0, "parting_Al1–C8_Å": 3.01, "bonded": "Al to 3 Al; C to 1 Al (×3)"}, "after": {"eV_against_the_top_on_the_structures_mesh": -0.01, "parting_Al1–C8_Å": 3.51, "bonded": "Al to 3 Al; C to 1 Al (×3)"}}, "at_the_top": {"bonds_to_the_slab_Å": {"Al1–Al(s)": [2.57, 2.57, 2.99], "C2–Al(s)": [2.05], "C4–Al(s)": [2.07], "C10–Al(s)": [2.03]}, "own_bonds_Å": {"C2–C4": 1.55, "C4–C6": 1.47, "C6–C8": 1.37, "C2–C10": 1.55, "C8–C10": 1.48, "Al1–I12": 2.54}, "bader_charge_e": -1.9, "bader_charges_e": {"Al1": 0.62, "C2": -0.62, "C4": -0.53, "C6": -0.09, "C8": -0.1, "C10": -0.57, "I12": -0.72}, "work_function_eV": {"clean": 4.06, "with_it": 4.48}, "largest_move_of_a_slab_atom_Å": 0.68, "wavenumbers_cm-1": "17i 20 30 92 114 143 191 208 233 330 354 364 523 582 692 738 767 843 849 888 901 954 982 991 1019 1072 1127 1203 1230 1309 1470 2821 2956 2962 3077 3095", "structure_Å": "Al1 0.00 0.00 2.07; C2 4.69 1.05 1.86; H3 5.48 1.19 2.64; C4 3.54 2.04 2.12; H5 3.85 3.04 2.48; C6 2.60 1.32 3.01; H7 1.83 1.81 3.60; C8 2.86 -0.02 2.99; H9 2.33 -0.77 3.58; C10 4.00 -0.32 2.10; H11 4.67 -1.13 2.44; I12 -0.94 0.04 4.43; Al(s) -2.14 -0.33 0.00; Al(s) -0.19 1.80 0.25; Al(s) 0.59 -1.72 0.25; Al(s) 5.65 1.43 0.09; Al(s) 2.64 2.46 0.30; Al(s) 3.31 -0.93 0.29"}}, "run_times": ["a search for a fragment's poses with the learned potential PET-MAD (100 atoms): 771 s on 16 vCPUs (AMD EPYC).", "a search for a step's saddles with the learned potential PET-MAD (100 atoms): 657 s on 16 vCPUs (Intel Xeon).", "rev-vdW-DF2 search for a saddle and its ends in our DFT code, with the learned potential PET-MAD choosing the steps, 2 runs (100 atoms): 388 to 523 s each on 16 vCPUs (AMD EPYC).", "rev-vdW-DF2 relaxation of a slab in our DFT code (88 atoms): 45 s on 16 vCPUs (AMD EPYC).", "rev-vdW-DF2 single point on a slab in our DFT code, with a search for lower electronic states, 3 runs (88 to 100 atoms): 29 to 243 s each on 16 vCPUs (AMD EPYC).", "r²SCAN+rVV10 single point on a slab in our DFT code, with a search for lower electronic states, 2 runs (88 to 100 atoms): 112 to 139 s each on 16 vCPUs (AMD EPYC).", "optB88-vdW single point on a slab in our DFT code, with a search for lower electronic states, 2 runs (88 to 100 atoms): 32 to 48 s each on 16 vCPUs (AMD EPYC).", "RPBE single point on a slab in our DFT code, with a search for lower electronic states, 2 runs (88 to 100 atoms): 34 to 36 s each on 16 vCPUs (AMD EPYC).", "searches for saddles and their ends with a learned potential, and not DFT (100 atoms): 35 s on one shared H100.", "rev-vdW-DF2 force constants of an adsorbate by finite differences in our DFT code, 2 runs (100 atoms): 775 to 3,794 s each on 16 vCPUs (AMD EPYC, Intel Xeon)."]}